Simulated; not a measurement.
{"formula": "Cr4CP2", "space_group": "P-62m", "property": "magnetic ground state among collinear orders", "method": {"name": "r²SCAN", "program": "dft", "known_error": "On metals of V to Ni other than oxides and halides in our tests, it told rightly whether a magnet has a net moment or is an antiferromagnet in 82 of 96, made strong magnets' net moments 14% too large on average, and gave moments to 13 of 22 that have no magnetic order. Its competing phases and elements may have used any of our builds. Put on one zero, their energies agreed within 0.13 meV per atom in nine of ten, but about one magnetic run in fifty ended in another state."}, "notes": ["The moments are spins alone, and a site's is that within a sphere whose radius is about 0.4 of its atom's shortest bond.", "A label such as Cr1 counts that element's sites, in the structure's order.", "r²SCAN puts the magnetic metals Cr, Fe and Co too low in energy beside many of their compounds, so one that has been made can seem unstable, most of all where that element is among its competing phases.", "Plain r²SCAN's moments in the antiferromagnetic metals that we tested were about right where the measured ones are large, but 1 to 2 μB too high where those are about 2 μB or less. Plain r²SCAN also gives moments, small or large, to many metals that have no magnetic order."], "caution": "Some of these results are doubtful; see the notes after them.", "values": {"magnetic_order": "antiferromagnetic", "kind_of_order_is_decided_in_this_method": false, "net_moment_μB_per_formula_unit": 0.0, "site_moments_μB": {"Cr1": [1.88, -1.88], "Cr2": [2.17, -2.17], "Cr3": [1.91, -1.91, 1.77, -1.77], "C": [0.17, -0.17], "P1": [0.04, -0.04], "P2": [0.04, -0.04]}, "list_of_orders": [{"order": "the ground state's order (spins opposed in all of the Cr1–Cr2 pairs at 2.56 Å, none of the Cr2–Cr3 pairs at 2.85 Å, 2/3 at 2.95 Å and none of the Cr1–Cr1 pairs at 3.13 Å)", "energy_meV_per_magnetic_atom": -149}, {"order": "spins opposed in all of the Cr1–Cr2 pairs at 2.56 Å, none of the Cr2–Cr3 pairs at 2.85 Å, 2/3 at 2.95 Å and 2/3 of the Cr1–Cr1 pairs at 3.13 Å", "energy_meV_per_magnetic_atom": -137}, {"order": "spins opposed in all of the Cr1–Cr2 pairs at 2.56 Å, 1/3 of the Cr2–Cr3 pairs at 2.85 Å, all at 2.95 Å and 2/3 of the Cr1–Cr1 pairs at 3.13 Å", "energy_meV_per_magnetic_atom": -124}, {"order": "parallel spins on Cr1 and Cr3 with Cr2 opposed", "energy_meV_per_magnetic_atom": 0}]}, "structure": {"cell": {"a": 9.398, "c": 3.245}, "sites": [["Cr", "3f", 0.1921, 0, 0], ["Cr", "3f", 0.4644, 0, 0], ["Cr", "6k", 0.2079, 0.7585, 0.5], ["C", "3g", 0.3367, 0, 0.5], ["P", "1b", 0, 0, 0.5], ["P", "2c", "1/3", "2/3", 0], ["P", "3f", 0.7153, 0, 0]], "relaxed_in": "r²SCAN", "starting_structure": "a guess, made by putting other elements into another crystal's structure, and relaxing or resizing it with learned potentials"}, "ground_state": {"method": "r²SCAN", "program": "dft", "energy_above_hull_meV_per_atom": 26}, "notes_on_the_results": {"notes": ["By their coarse meshes of k-points, the list's energies can be several meV off.", "The magnetic order is undecided, since the lowest states are too close to rank with confidence. One of them has a net moment of 1.4 μB per formula unit, and the values are for another. Spins are opposed in all of the Cr1–Cr2 pairs at 2.56 Å and in none of the Cr2–Cr3 pairs at 2.85 Å.", "This is the lowest state found from 78 collinear starts. The list's distances and energies, per Cr, are from rougher runs with fewer k-points, on one structure close to the final one. With the two compared states relaxed and with the full k-points, this state lies 90 meV per Cr below the state whose large Cr spins are parallel. The list leaves out further states, from −98 up.", "By our own fit to the orders' energies, the couplings compete. So a non-collinear order, which this search leaves out, is likely to be lower.", "In its magnetic order, a distortion strains the crystal by up to 0.7% and shifts atoms by up to 0.05 Å, which is averaged out in the structure that is given."]}}